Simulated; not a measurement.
{"formula": "CsBaPO4", "space_group": "P2_1/m", "property": "Bader charges", "method": {"name": "r²SCAN, with Bader's analysis of the density", "program": "our DFT code", "known_error": "In our tests on over 100 crystals, our DFT code's and VASP's mean charges of an element differed by 0.01 e in the median, and by about 0.3 e at most, in perchlorates, where our DFT code's match a calculation with all the electrons."}, "notes": ["A Bader charge is not an oxidation state: in a salt it's usually smaller, and in an alloy it also counts how the atoms share the space.", "Our own script averages the atoms' charges, and gives any maximum of the density on a bond between two like atoms of a non-metal or metalloid to those atoms.", "The remaining notes are on the crystal's structure and ground state.", "The gap in r²SCAN is typically 20 to 30% too narrow, by our tests."], "caution": "The crystal's structure or ground state is in some doubt; see the notes after the results.", "values": {"mean_charges_e": {"Cs": 0.89, "Ba": 1.64, "P": 3.83, "O": -1.59}, "mean_basin_volumes_Å3": {"Cs": 37.1, "Ba": 24.9, "P": 2.9, "O": 17.9}}, "structure": {"cell": {"a": 6.177, "b": 5.785, "c": 8.19, "beta": 103.03}, "sites": [["Cs", "2e", 0.2271, 0.25, 0.4548], ["Ba", "2e", 0.2621, 0.25, 0.9562], ["P", "2e", 0.7168, 0.25, 0.8152], ["O", "2e", 0.8431, 0.25, 0.0029], ["O", "2e", 0.8861, 0.25, 0.7028], ["O", "4f", 0.4349, 0.5339, 0.2152]], "relaxed_in": "r²SCAN", "starting_structure": "a calculated one from the Alexandria database"}, "ground_state": {"method": "r²SCAN", "program": "our DFT code", "energy_above_hull_meV_per_atom": 27, "magnetic_order": "none"}, "notes_on_the_results": {"notes": ["The basins leave out 4% of the cell, where the density is under 0.001 electrons per bohr³.", "The remaining notes are on the crystal's structure and ground state.", "The crystal lies 27 meV per atom above another structure of this formula, one built by analogy with a form of KBaPO₄, in space group Pnma."]}, "run_times": {"this_property": ["Our DFT code, r²SCAN single point with Bader charges (14 atoms, 150 k-points): 9 s on 16 vCPUs (AMD EPYC)."]}}